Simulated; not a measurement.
{"formula": "Ti4IrZn", "space_group": "C2/m", "property": "plasma frequency and Fermi velocity", "method": {"name": "r²SCAN", "program": "The DFT code and BoltzTraP2 26.3.1", "known_error": "In our tests on 28 metals, its plasma frequencies missed the measured ones by 13% in the median and were mostly too high, most of all in the magnets Fe and FeSn, at 1.7 and 2.6 times the measured."}, "notes": ["BoltzTraP2 interpolated the bands from 1598 irreducible k-points. The sums over the Fermi surface are at 300 K, without spin–orbit coupling. The plasma frequency is Drude's, unscreened. All electrons are taken to have one mean free path λ, which isn't calculated. Correlations that make electrons heavier are left out."], "structure": {"cell": {"a": 10.416, "b": 3.064, "c": 6.164, "beta": 107.33}, "sites": [["Ti", "4i", 0.3382, 0, 0.1655], ["Ti", "4i", 0.339, 0, 0.6738], ["Ir", "2a", 0, 0, 0], ["Zn", "2c", 0, 0, 0.5]], "relaxed_in": "r²SCAN", "starting_structure": "a calculated one from the Alexandria database"}, "values": {"plasma_frequency_eV": 2.74, "rms_fermi_velocity_1e5_m_per_s": 2.49, "resistivity_times_mean_free_path_1e-16_ohm_m2": 17.5, "lowest_plasma_frequency_eV": 1.94, "highest_plasma_frequency_eV": 3.48, "resistivity_times_mean_free_path_along_best_axis_1e-16_ohm_m2": 11.1, "resistivity_times_mean_free_path_along_worst_axis_1e-16_ohm_m2": 33.1}, "ground_state": {"method": "r²SCAN", "program": "dft", "energy_above_hull_meV_per_atom": 31, "magnetic_order": "none"}, "notes_on_the_results": {"notes": ["The plasma frequency is 3.48 eV along b, 2.59 at 11° from c and 1.94 at 11° from the normal to the bc plane, with a root mean square of 2.74. On their own k-mesh, these sums have 0.73 states per eV and atom at the Fermi level.", "The resistivity times λ is 11.1 × 10⁻¹⁶ Ω m² along b, 19.3 at 13° from c and 33.1 at 13° from the normal to the bc plane, with a harmonic mean of 17.5."]}, "run_times": {"this_property": ["r²SCAN single point with band energies, 5 runs (6 atoms, 525 k-points): from 8 s (bands at 614 k-points) to 17 s (bands at 1,598 k-points) on 16 vCPUs, summing to 59 s.", "BoltzTraP2, band interpolation and Boltzmann transport, 3 runs (6 atoms, 5 bands): from 4 s (239 irreducible k-points) to 12 s (1,598 irreducible k-points) on 4 vCPUs (AMD EPYC), summing to 20 s.", "Together these used 17 vCPU-minutes."]}}